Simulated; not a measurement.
{"formula": "ScIn5", "space_group": "Cmmm", "property": "relaxed structure and formation energy", "method": {"name": "r²SCAN", "program": "dft", "known_error": "On alloys and other crystals with few anions or none in our tests, it missed measured formation enthalpies by 0.05 eV per atom and volumes by 1.5% on average. Its competing phases and elements may have used any of our builds. Put on one zero, their energies agreed within 0.13 meV per atom in nine of ten, but about one magnetic run in fifty ended in another state."}, "notes": ["A learned potential took the relaxation's first steps, and DFT finished it. No distortion of lower symmetry was looked for, except any that an order of spins or orbitals brings, so the crystal may be unstable against one.", "The hull is built from a list of measured and predicted phases of these elements, in the same method. Most of those were relaxed by a learned potential and then loosely by DFT, which in a few left the potential's cell as it was.", "In our tests the cohesive energies of 22 transition metals missed by 0.4 eV per atom on average, and a compound carries its elements' errors in proportion.", "The states at the Fermi level are averaged over about 0.1 eV.", "A label such as In1 counts that element's sites, in the structure's order.", "The formation energy is relative to hcp Sc (ferromagnetic in r²SCAN, unlike the real metal; the moments lower that metal by about 40 meV per Sc atom) and tetragonal In.", "Our list of phases has no other structure of this formula, so none was compared."], "structure": {"cell": {"a": 4.445, "b": 14.652, "c": 4.412}, "sites": [["Sc", "2a", 0, 0, 0], ["In", "2c", 0.5, 0, 0.5], ["In", "4i", 0, 0.345, 0], ["In", "4j", 0, 0.1667, 0.5]], "relaxed_in": "r²SCAN", "before_relaxation": {"source": "a calculated one from the Alexandria database", "space_group": "Cmmm", "cell": {"a": 4.581, "b": 13.98, "c": 4.601}, "sites": [["Sc", "2a", 0, 0, 0], ["In", "2c", 0.5, 0, 0.5], ["In", "4i", 0, 0.339, 0], ["In", "4j", 0, 0.1658, 0.5]]}}, "values": {"formation_energy_eV_per_atom": -0.191, "energy_above_hull_meV_per_atom": 82, "cohesive_energy_eV_per_atom": 2.86, "band_gap_eV": 0.0, "states_at_fermi_level_per_eV_per_atom": 0.52, "unenhanced_sommerfeld_coefficient_mJ_per_K2_per_mol_of_atoms": 1.23, "density_g_per_cm3": 7.15, "volume_Å3_per_atom": 23.95, "magnetic_order": "none", "dimensions_of_bonding": 3, "is_polar": false, "nearest_neighbours_Å": {"Sc–In": 3.13, "In–In": 3.14}, "neighbours": {"Sc": "12 In (4 at 3.13, 4 at 3.18 and 4 at 3.29 Å) [cuboctahedron]", "In1": "4 Sc at 3.13 Å and 8 In (4 at 3.17 and 4 at 3.30 Å) [cuboctahedron]", "In2": "10 In at 3.14 to 3.56 Å and 2 Sc at 3.18 Å [cuboctahedron]", "In3": "10 In (4 at 3.14, 4 at 3.30 and 2 at 3.42 Å) and 2 Sc at 3.29 Å [cuboctahedron]"}, "lowest_mixture_of_other_formulas": [{"formula": "Sc2In9", "space_group": "P-3m1", "share_of_atoms": 0.917, "formation_energy_eV_per_atom": -0.297, "structure_is_from": "our own calculations"}, {"formula": "In", "share_of_atoms": 0.083}], "energy_above_that_mixture_meV_per_atom": 82}, "notes_on_the_results": {"notes": ["No lower state came from starting with parallel or opposed spins."]}, "run_times": {"relaxation_and_ground_state": ["The learned potential PET-MAD, first guess at the structure, which DFT may not use (6 atoms): 15 s on 4 vCPUs (AMD EPYC).", "r²SCAN single point, 9 runs: from 7 s (6 atoms, 224 k-points, light settings) to 34 s (12 atoms, 112 k-points, spin-polarised, light settings) on 4 vCPUs (Intel Xeon), summing to 2.0 min.", "r²SCAN single point, 2 runs (12 atoms, spin-polarised, light settings): 11 s (120 k-points) and 13 s (144 k-points) on 16 vCPUs (Intel Xeon).", "r²SCAN relaxation (6 atoms, 280 k-points, 9 steps): 35 s on 4 vCPUs (Intel Xeon).", "r²SCAN relaxation (6 atoms, 672 k-points, 9 steps): 24 s on 16 vCPUs (Intel Xeon).", "r²SCAN single point with band energies (6 atoms, 336 k-points, bands at 286 k-points): 8 s on 16 vCPUs (Intel Xeon).", "Together these used 26 vCPU-minutes."]}}